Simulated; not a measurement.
{"formula": "LiTiF5", "space_group": "Immm", "property": "spin–orbit splittings at the band edges", "method": {"name": "r²SCAN with spin–orbit coupling", "program": "dft", "known_error": "In our tests on 11 semiconductors with no atom heavier than tellurium, r²SCAN's split-off energies were typically 5% under the measured ones (in Carrier and Wei, arXiv:cond-mat/0403409), while its gaps are usually too narrow, and its spin splittings have had only one test against measurement (Sakano et al., arXiv:1205.3005)."}, "notes": ["The bands, and so the gap, were made self-consistent with spin–orbit coupling, with no atom moved.", "The crystal has an inversion, which with time reversal keeps every level twofold, so no band's spins are split.", "Coordinates of k are in the reciprocal axes of the conventional cell.", "The remaining notes are on the crystal's structure and ground state.", "The gap of a halide in r²SCAN is typically 25 to 35% too narrow, by our tests."], "caution": "The crystal's structure or ground state is in some doubt; see the notes after the results.", "structure": {"cell": {"a": 3.847, "b": 6.366, "c": 7.385}, "sites": [["Li", "2a", 0, 0, 0], ["Ti", "2c", 0.5, 0.5, 0], ["F", "2d", 0.5, 0, 0.5], ["F", "4h", 0, 0.289, 0.5], ["F", "4i", 0, 0, 0.2508]], "relaxed_in": "r²SCAN", "starting_structure": "a calculated one from the Alexandria database"}, "values": {"r²SCAN_gap_without_the_coupling_eV": 4.49, "r²SCAN_gap_with_the_coupling_eV": 4.49, "valence_top_at": "Γ", "conduction_bottom_at": "zone-boundary point k = (0, 0.5, 0.5)", "valence_spin_splitting_meV": 0, "valence_spin_splitting_coefficient_α_eV_Å": 0, "conduction_spin_splitting_meV": 0, "conduction_spin_splitting_coefficient_α_eV_Å": 0}, "ground_state": {"method": "r²SCAN", "program": "dft", "energy_above_hull_meV_per_atom": 34, "magnetic_order": "none"}, "notes_on_the_results": {"notes": ["Without the coupling, neither edge is a threefold level that lies clear of the other bands, so no split-off energy is given.", "The remaining notes are on the crystal's structure and ground state.", "Another structure of this formula, one from Alexandria in space group C2/c, lies 22 meV per atom below the crystal."]}, "run_times": {"this_property": ["r²SCAN+SOC single point with band energies (7 atoms, 96 k-points, with a search for the band edges over many further k-points): 6 s on 16 vCPUs (Intel Xeon)."]}}